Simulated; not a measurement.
{"material": "amorphous SiO₂/largely crystalline HfO₂ with an oxide layer of 50% Gd and 50% Ho", "family": "dipole layers between amorphous silica and largely crystalline hafnia", "design": {"dopant": "Ho", "codopant": "Gd", "share": 50}, "added_cations_1e14_per_cm2": {"Gd": 3.63, "Ho": 3.63}, "method": "Learned potentials made this structure. NEP89 quenched the two films, and PET-MAD relaxed them, and then, with every mass set to 25 u, melted the middle of the stack at 5000 K, held it at 3200 K for 4.5 ps, cooled it to 1400 K in 9 ps and then to 100 K, and relaxed it. r²SCAN in VASP at 420 eV (PAW, Γ point, dipole correction) then relaxed it for up to 12 steps, towards 0.12 eV/Å. Atoms tagged 0 stayed where the potentials put them, and those tagged 2 moved as one body. A threshold shift is the vacuum step of a blank, which is the same stack with a layer of HfO₂, less this stack's. The learned potential is poor for open 4f shells, so it melted Y in place of Gd, and only the DFT relaxation tells the two apart. There Gd is trivalent, with its 4f electrons held in the core, so their levels are left out of the gap. The learned potential is poor for open 4f shells, so it melted Y in place of Ho, and only the DFT relaxation tells the two apart. There Ho is trivalent, with its 4f electrons held in the core, so their levels are left out of the gap. Our DFT code has no PAW file of Eu, Gd or Yb with 4f in the core, so VASP calculated these cells. The undoped ones are our DFT code's.", "check_against_measurements": "This method missed its check: for six elements, differences between mean shifts were 0.32 V off, where 0.25 was allowed and predicting no change gives 0.44. That supports a large change's direction, and not its size. The other quantities are unchecked. Measured with Gd alone, in other stacks: about −0.35 V from a cap of unknown dose, though +0.11 V without the gate's silicon overlayer (Caraveo-Frescas et al., Applied Physics Letters, 2012). No measured shift was compared for Ho.", "limits": "There is no silicon channel, gate metal or fixed charge, and the layer was put at the interface by hand. The potentials have no explicit long-range electrostatics. PET-MAD's energies favour large dipoles more than r²SCAN's do, so it probably exaggerates differences between layers. The slab's free faces can set its gap. The melt's height is fixed by an assumed volume for each oxide, which the added thickness mostly repeats.", "note": "This is one small glass. Its step scatters from glass to glass by 0.6 to 1.2 V, depending on the layer, so only the mean of many is a prediction. A state's shares are of its weight inside VASP's PAW spheres, and another division would give other shares.", "caution": "Some of these results are doubtful; see the notes after them.", "zero_of_the_shifts": "The blank only adds HfO₂ to HfO₂, which should shift nothing, yet its vacuum step lies 0.26 ± 0.05 V from that of the stack with no layer, for an unknown cause. So the zero of these shifts is unsure by about that much, and those from the blank were mostly more negative than the measured ones.", "threshold_shift_of_all_cells_V": {"mean": -0.358, "standard_error": 0.07, "cells": 127, "mean_from_the_stack_with_no_layer": -0.099}, "r2SCAN": {"vacuum_step_hafnia_less_silica_eV": -1.048, "slab_gap_eV": 4.175, "highest_filled_state_shares": {"Si": 0.0, "O": 0.93, "Hf": 0.02, "Ho": 0.02, "Gd": 0.03}, "lowest_empty_state_shares": {"Si": 0.0, "O": 0.14, "Hf": 0.86, "Ho": 0.0, "Gd": 0.0}, "threshold_shift_V": -0.348, "largest_force_left_eV_per_angstrom": 0.232, "dopants": {"Gd": {"effective_coordination_number": 5.75, "oxygen_bond_angstrom": 2.335, "share_of_its_oxygens_on_Si": 0.7, "share_of_its_oxygens_on_Hf": 0.35}, "Ho": {"effective_coordination_number": 5.01, "oxygen_bond_angstrom": 2.269, "share_of_its_oxygens_on_Si": 0.45, "share_of_its_oxygens_on_Hf": 0.55}}, "Si_O_Si_bridges": 41, "oxygens_on_one_Si": 14, "O_O_bonds": 0}, "structure_from_the_learned_potentials": {"cell_angstrom": [10.5, 10.5, 29.0], "elements": "Si O O Si O O O O O O O O O O Si O O O O Si O Si O Si O O O Si O O Si O Si Si O O O O O Si O O Si Si Si Si Si O O O O O O Si Si O O O Si Si Si Si O O O O O O Si Si O O O O Hf O O Hf Hf O O Hf O O O O O Hf Hf O O Hf Hf O O Hf O O O O O Hf O O O Hf Hf Hf O O Hf O O O Hf O O O O O O O O Hf O Hf Hf Hf Hf O O O O O O O O Hf Hf Hf Hf O O O Ho O O Ho O O O O Gd O Ho O O O Gd Gd O Gd O Ho", "tags": "10011111001101001000000010101101100110010001010000011001001111001111100122122122222111111222112121112121222112121222112211221121211122121222111111111111111111111111", "positions_angstrom": [[5.672, 5.418, 10.059], [6.033, 1.217, 6.46], [3.886, 8.082, 8.776], [3.234, 3.615, 10.816], [1.846, 2.926, 14.336], [10.267, 7.731, 14.017], [10.123, 0.402, 10.184], [0.604, 6.021, 12.192], [4.447, 2.524, 8.187], [1.002, 2.716, 5.424], [4.752, 4.182, 10.64], [10.07, 5.103, 14.543], [8.086, 0.843, 8.146], [1.622, 7.397, 9.965], [3.244, 1.565, 8.717], [6.092, 9.52, 7.992], [3.093, 6.314, 11.94], [9.304, 9.105, 8.195], [6.905, 5.936, 6.189], [1.547, 9.244, 6.027], [5.449, 5.414, 8.439], [9.769, 4.477, 8.656], [0.288, 3.91, 7.556], [2.596, 6.413, 6.15], [7.143, 4.929, 10.58], [10.462, 9.365, 5.748], [7.8, 9.958, 10.328], [6.982, 0.121, 7.163], [4.025, 8.46, 12.986], [5.366, 6.752, 10.958], [2.14, 1.703, 6.038], [8.673, 3.525, 12.02], [5.884, 6.757, 15.02], [4.805, 9.402, 8.964], [7.857, 9.764, 6.094], [8.822, 3.282, 9.287], [2.102, 4.68, 10.372], [8.753, 5.523, 7.966], [1.642, 5.239, 5.552], [2.339, 2.016, 13.068], [5.622, 3.816, 6.288], [9.032, 7.354, 6.131], [8.516, 5.862, 6.402], [6.56, 10.241, 11.325], [4.952, 2.414, 6.636], [0.066, 0.346, 11.811], [9.152, 8.893, 6.56], [4.192, 6.049, 6.131], [2.104, 0.169, 5.486], [2.278, 7.878, 5.445], [9.487, 4.816, 5.541], [0.98, 1.776, 12.17], [1.957, 6.34, 14.475], [5.515, 5.344, 6.803], [2.284, 7.912, 8.528], [5.264, 9.641, 10.49], [2.138, 6.531, 7.705], [2.01, 1.713, 7.674], [8.898, 10.362, 9.224], [1.745, 6.16, 11.05], [0.45, 6.26, 13.826], [8.634, 4.224, 10.619], [3.814, 0.082, 8.554], [1.738, 9.137, 7.631], [9.933, 5.171, 10.136], [9.401, 0.505, 12.936], [4.016, 10.233, 16.085], [1.03, 9.621, 12.12], [4.466, 7.048, 12.348], [0.465, 4.179, 5.966], [3.65, 2.209, 5.689], [5.172, 6.124, 13.57], [7.138, 9.939, 23.51], [1.89, 2.928, 23.528], [7.415, 8.1, 19.38], [1.89, 9.933, 23.515], [4.333, 6.425, 23.576], [1.84, 8.034, 19.338], [5.762, 2.928, 22.036], [9.577, 2.932, 23.573], [7.137, 2.935, 23.504], [0.517, 9.933, 22.044], [9.579, 6.435, 23.567], [8.43, 3.031, 19.514], [8.971, 9.14, 19.096], [0.786, 10.052, 15.563], [0.838, 1.125, 17.867], [6.862, 2.408, 15.809], [7.195, 4.617, 19.294], [1.89, 6.435, 23.526], [4.334, 2.923, 23.571], [0.519, 2.934, 22.053], [1.499, 4.712, 19.344], [8.051, 3.737, 17.07], [9.903, 4.683, 21.758], [4.9, 9.953, 17.81], [1.926, 8.181, 21.564], [1.167, 9.915, 19.935], [6.93, 0.528, 15.14], [2.921, 6.057, 18.727], [7.174, 8.182, 21.559], [4.751, 6.625, 18.148], [9.901, 8.184, 21.752], [6.099, 8.213, 17.815], [1.929, 4.685, 21.571], [8.432, 8.183, 23.141], [3.182, 1.176, 23.149], [7.316, 1.29, 19.372], [0.684, 6.445, 19.992], [7.176, 4.691, 21.555], [1.905, 1.291, 19.53], [4.333, 9.925, 23.574], [5.526, 4.644, 18.067], [9.579, 9.933, 23.567], [8.429, 1.183, 23.138], [7.173, 1.184, 21.552], [3.335, 3.188, 16.681], [5.913, 6.439, 19.902], [9.902, 1.186, 21.754], [4.646, 1.176, 21.752], [6.214, 10.004, 19.745], [0.815, 8.224, 17.736], [4.651, 4.679, 21.761], [3.182, 8.175, 23.15], [5.916, 2.849, 19.91], [4.466, 2.877, 18.299], [8.429, 4.683, 23.141], [10.025, 9.681, 17.372], [5.764, 9.929, 22.041], [8.675, 0.936, 17.928], [5.338, 3.162, 14.698], [3.636, 0.881, 18.608], [1.926, 1.188, 21.564], [4.65, 8.177, 21.758], [0.551, 2.862, 19.876], [7.139, 6.434, 23.52], [8.169, 6.26, 18.626], [0.52, 6.434, 22.049], [5.768, 6.429, 22.046], [3.185, 4.676, 23.154], [9.795, 2.72, 17.786], [5.989, 1.472, 17.699], [2.983, 3.215, 19.521], [3.704, 8.501, 18.616], [2.015, 1.295, 15.983], [6.18, 1.25, 11.84], [10.245, 2.3, 15.9], [8.38, 9.374, 14.289], [6.157, 8.321, 14.902], [6.802, 9.397, 12.671], [8.852, 8.575, 16.296], [7.218, 5.958, 15.355], [3.467, 4.582, 14.976], [3.331, 3.152, 12.388], [9.011, 5.931, 16.479], [7.881, 2.93, 14.272], [2.898, 2.174, 10.149], [4.652, 6.338, 16.081], [9.96, 2.904, 13.846], [1.749, 8.871, 13.971], [0.238, 4.573, 17.794], [5.13, 10.117, 14.109], [2.995, 0.692, 13.703], [6.474, 3.2, 12.689]]}, "structure_after_r2SCAN": {"cell_angstrom": [10.5, 10.5, 29.0], "elements": "Si O O Si O O O O O O O O O O Si O O O O Si O Si O Si O O O Si O O Si O Si Si O O O O O Si O O Si Si Si Si Si O O O O O O Si Si O O O Si Si Si Si O O O O O O Si Si O O O O Hf O O Hf Hf O O Hf O O O O O Hf Hf O O Hf Hf O O Hf O O O O O Hf O O O Hf Hf Hf O O Hf O O O Hf O O O O O O O O Hf O Hf Hf Hf Hf O O O O O O O O Hf Hf Hf Hf O O O Ho O O Ho O O O O Gd O Ho O O O Gd Gd O Gd O Ho", "tags": "10011111001101001000000010101101100110010001010000011001001111001111100122122122222111111222112121112121222112121222112211221121211122121222111111111111111111111111", "positions_angstrom": [[5.654, 5.438, 10.043], [6.033, 1.217, 6.46], [3.886, 8.082, 8.776], [3.247, 3.621, 10.811], [1.634, 2.976, 14.194], [10.181, 7.789, 13.993], [10.13, 0.376, 10.145], [0.561, 6.035, 12.18], [4.447, 2.524, 8.187], [1.002, 2.716, 5.424], [4.783, 4.16, 10.655], [9.93, 5.204, 14.509], [8.086, 0.843, 8.146], [1.643, 7.373, 9.976], [3.244, 1.565, 8.717], [6.092, 9.52, 7.992], [3.059, 6.145, 11.984], [9.304, 9.105, 8.195], [6.905, 5.936, 6.189], [1.547, 9.244, 6.027], [5.449, 5.414, 8.439], [9.769, 4.477, 8.656], [0.288, 3.91, 7.556], [2.596, 6.413, 6.15], [7.172, 5.118, 10.438], [10.462, 9.365, 5.748], [7.784, 9.986, 10.303], [6.982, 0.121, 7.163], [3.925, 8.394, 12.869], [5.257, 6.759, 10.899], [2.14, 1.703, 6.038], [8.399, 3.516, 11.957], [5.807, 6.699, 14.948], [4.805, 9.402, 8.964], [7.857, 9.764, 6.094], [8.766, 3.289, 9.241], [2.087, 4.651, 10.336], [8.753, 5.523, 7.966], [1.642, 5.239, 5.552], [2.204, 2.029, 12.996], [5.622, 3.816, 6.288], [9.032, 7.354, 6.131], [8.516, 5.862, 6.402], [6.552, 10.161, 11.317], [4.952, 2.414, 6.636], [0.03, 0.344, 11.774], [9.152, 8.893, 6.56], [4.192, 6.049, 6.131], [2.104, 0.169, 5.486], [2.278, 7.878, 5.445], [9.487, 4.816, 5.541], [0.907, 1.798, 12.031], [1.85, 6.397, 14.473], [5.515, 5.344, 6.803], [2.284, 7.912, 8.528], [5.25, 9.608, 10.486], [2.138, 6.531, 7.705], [2.01, 1.713, 7.674], [8.896, 10.362, 9.21], [1.721, 6.122, 11.05], [0.357, 6.321, 13.801], [8.524, 4.233, 10.567], [3.814, 0.082, 8.554], [1.738, 9.137, 7.631], [9.916, 5.114, 10.163], [9.323, 0.529, 12.846], [3.656, 9.771, 15.772], [0.981, 9.63, 12.168], [4.406, 6.974, 12.31], [0.465, 4.179, 5.966], [3.65, 2.209, 5.689], [5.166, 6.034, 13.482], [6.772, 9.767, 23.204], [1.524, 2.756, 23.221], [7.009, 8.008, 19.134], [1.524, 9.76, 23.209], [3.967, 6.253, 23.27], [1.442, 7.854, 19.081], [5.396, 2.756, 21.73], [9.211, 2.76, 23.267], [6.771, 2.763, 23.198], [0.151, 9.761, 21.738], [9.213, 6.263, 23.261], [8.1, 2.721, 19.37], [8.248, 9.579, 18.953], [0.385, 10.057, 15.547], [0.327, 1.046, 17.73], [6.826, 2.123, 15.815], [6.909, 4.39, 18.954], [1.524, 6.263, 23.22], [3.967, 2.751, 23.265], [0.153, 2.762, 21.746], [1.242, 4.567, 19.108], [7.658, 3.695, 17.133], [9.536, 4.51, 21.452], [4.45, 9.761, 17.539], [1.56, 8.008, 21.258], [0.752, 9.748, 19.6], [6.901, 0.373, 14.927], [2.561, 5.931, 18.454], [6.808, 8.01, 21.253], [4.409, 6.479, 17.942], [9.535, 8.012, 21.446], [5.715, 8.086, 17.608], [1.563, 4.513, 21.265], [8.066, 8.011, 22.835], [2.816, 1.003, 22.843], [7.031, 0.96, 19.068], [0.355, 6.265, 19.73], [6.81, 4.518, 21.249], [1.555, 1.152, 19.265], [3.967, 9.753, 23.268], [5.137, 4.499, 17.9], [9.213, 9.761, 23.261], [8.063, 1.011, 22.832], [6.807, 1.011, 21.246], [2.958, 3.193, 16.527], [5.562, 6.355, 19.63], [9.535, 1.014, 21.448], [4.28, 1.004, 21.446], [5.668, 9.842, 19.538], [0.185, 7.976, 17.602], [4.285, 4.507, 21.455], [2.816, 8.003, 22.843], [5.601, 2.645, 19.602], [4.163, 2.691, 18.046], [8.063, 4.51, 22.835], [9.688, 9.681, 17.244], [5.398, 9.757, 21.735], [8.2, 1.046, 17.32], [5.2, 2.886, 14.738], [3.096, 0.752, 18.072], [1.56, 1.016, 21.258], [4.284, 8.004, 21.452], [0.229, 2.744, 19.598], [6.773, 6.262, 23.214], [7.867, 6.24, 18.502], [0.154, 6.261, 21.743], [5.402, 6.257, 21.74], [2.819, 4.504, 22.848], [9.467, 2.724, 17.706], [5.578, 1.186, 17.455], [2.677, 2.994, 19.283], [3.262, 8.338, 18.337], [1.569, 1.415, 15.885], [6.078, 1.104, 11.948], [10.108, 2.437, 15.802], [8.373, 9.355, 14.127], [5.969, 8.263, 14.801], [6.829, 9.219, 12.581], [8.533, 8.526, 16.212], [7.155, 5.967, 15.363], [3.34, 4.522, 14.805], [3.294, 3.144, 12.392], [8.955, 6.244, 16.439], [7.739, 2.886, 14.298], [2.932, 2.167, 10.158], [4.518, 6.219, 15.922], [9.786, 3.056, 13.727], [1.748, 8.908, 14.074], [-0.126, 4.554, 17.662], [5.039, 10.067, 13.955], [2.794, 0.725, 13.712], [6.299, 3.052, 12.789]]}, "notes_on_the_results": {"known_limit": "Where our DFT code holds a lanthanide's 4f shell in the core, it uses pslibrary's PAW files with an added f projector. That projector was set by agreement with VASP, so a repeat in VASP isn't wholly independent. "}, "run_times": ["melt and quench of 2 cells with the learned potential PET-MAD, 64 runs (164 atoms): 2,110 to 5,670 s each on 4 vCPUs (AMD EPYC, Intel Xeon).", "r²SCAN relaxation in VASP, 128 runs (164 atoms): 1,532 to 10,243 s each on 16 vCPUs (AMD EPYC, Intel Xeon).", "HSE06 single point in VASP, 4 runs (164 atoms): 1,679 to 2,540 s each on 16 vCPUs (AMD EPYC, Intel Xeon)."]}